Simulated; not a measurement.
{"formula": "ZnTeO3", "space_group": "Pbca", "property": "lattice thermal conductivity", "of": {"temperature_K": 600}, "method": {"name": "the phonons' Boltzmann equation with three-phonon, four-phonon and isotope scattering, and wave-like tunnelling between branches, on forces from r²SCAN", "program": "The DFT code, phono3py 4.13 and FourPhonon 1.3, with our own scripts for the force constants", "known_error": "In our tests near 300 K, some in PBEsol, crystals that were too anharmonic for this method or had imaginary modes came out at 0.3 to 4 times the measured value."}, "notes": ["Wavevectors q are in the reciprocal axes of the conventional cell.", "The values leave out spin–orbit coupling.", "The remaining notes are on the crystal's structure and ground state.", "The gap in r²SCAN is typically 20 to 30% too narrow, by our tests."], "caution": "Some of these results are doubtful; see the notes after them.", "values": {"conductivity_W_per_m_K": null}, "structure": {"cell": {"a": 6.343, "b": 12.316, "c": 7.375}, "sites": [["Zn", "8c", 0.1208, 0.09, 0.1099], ["Te", "8c", 0.0903, 0.1433, 0.5619], ["O", "8c", 0.0297, 0.5899, 0.1567], ["O", "8c", 0.1561, 0.5649, 0.5364], ["O", "8c", 0.1954, 0.2245, 0.9734]], "relaxed_in": "r²SCAN", "starting_structure": "a measured one from the Crystallography Open Database"}, "ground_state": {"method": "r²SCAN", "program": "dft", "energy_above_hull_meV_per_atom": 0, "magnetic_order": "none"}, "notes_on_the_results": {"notes": ["The conductivity isn't settled, since at 600 K the calculated widths of its phonons are on average 8.8% of their frequencies, and we trust this perturbation theory only up to 8%. The fitted force constants give no imaginary phonon.", "The solution itself came to 1.12 W/(m K), as a mean over directions. That and the figures below may be far off, and count as no values. In our tests, crystals that were too anharmonic mostly came out at 0.4 to 0.9 times their measured conductivities, but CuI at 4 times. The force constants were fitted to the forces in 36 randomly displaced supercells, with Born charges found by perturbation theory with r²SCAN.", "By direction, the solution came to 1.30 W/(m K) along a, 1.29 along b and 0.78 along c.", "The heat capacity is 2.68 MJ/(m³ K). In displacements as large as classical thermal motion's, the cubic forces are 23% of the harmonic ones. The strongest bonds set that figure, which says little of a loosely held atom. Over all the modes, most of which carry little heat, the phonons' widths are on average 8.8% of their frequencies. Four-phonon collisions make 21% of the scattering of those that carry the heat.", "Half of the heat is carried by phonons below 35 cm⁻¹, and nine tenths below 157, in a spectrum that reaches 791 and whose widest gap runs from 510 to 637. Half is carried by free paths of over 7.0 nm, in modes that hold 0.56% of the heat capacity. Half is carried by phonons that are faster than 1.9 km/s, and half by those that live longer than 3.4 ps. These medians follow whichever modes still carry the heat, so more scattering can raise them.", "By frequency, in steps of 50 cm⁻¹ from zero, the shares of the heat are 65, 20, 5, 3, 2 and 1%, with 5% above 300. By branch, counted from the lowest at each wavevector, the first 6 carry 27, 25, 11, 4, 2 and 1%, and the other 114 together 29%.", "These are the 8 modes with the largest shares of the heat on this mesh of 105 wavevectors, each with its number of equivalent wavevectors, its frequency, speed and lifetime, and their joint share: branch 2 at q = (0, 0, 1/5), ×2, 19 cm⁻¹, 2.1 km/s, 22 ps, 4.6%; branch 2 at q = (1/7, 0, 1/5), ×4, 27 cm⁻¹, 2.5 km/s, 9.1 ps, 4.2%; branch 1 at q = (1/7, 0, 0), ×2, 15 cm⁻¹, 1.9 km/s, 31 ps, 4.2%; branch 2 at q = (1/7, 0, 0), ×2, 24 cm⁻¹, 3.0 km/s, 12 ps, 3.7%; branch 1 at q = (1/7, 1/3, 0), ×4, 21 cm⁻¹, 1.9 km/s, 13 ps, 3.6%; branch 3 at q = (0, 0, 1/5), ×2, 30 cm⁻¹, 3.1 km/s, 7.2 ps, 3.4%; branch 2 at q = (1/7, 1/3, 1/5), ×8, 34 cm⁻¹, 2.2 km/s, 4.4 ps, 3.0%; branch 1 at q = (0, 0, 1/5), ×2, 15 cm⁻¹, 1.5 km/s, 27 ps, 3.0%. The modes nearest Γ also stand for the longer waves that the mesh misses, so their shares, and those of the lowest frequencies, depend on the mesh. The four-phonon rates are sampled at random, so the lifetime and share of a mode that is scattered mostly that way can be far off.", "It would be 14% higher without four-phonon scattering, 1% higher with one isotope of each element, and the same by relaxation times. Tunnelling between modes gives 49% of it, or 0.55 W/(m K), which is left out of the shares of the heat above. Our own correction for the longest sound waves, which phono3py's mesh samples poorly, gives 10% of the conductivity. In grains of 100 nm, whose walls scatter every phonon, it is 1.05 W/(m K), or 94% as much. That includes 0.55 W/(m K) of tunnelling, which was calculated again with the walls' scattering added to the modes' widths. Of the heat in those grains, tunnelling aside, half is carried below 41 cm⁻¹ and nine tenths below 182, and the lowest three branches carry 59%. With tunnelling, the conductivity within such a grain is 1.21 W/(m K) along a, 1.23 along b and 0.70 along c. Tunnelling isn't calculated again for the mean values without four-phonon scattering and with one isotope of each element, but is held at 0.55 W/(m K).", "By the fitted force constants, the lowest optical mode at Γ is 39 cm⁻¹, moving the atoms mostly along b, with 61% of its kinetic energy on Te, 23% on Zn and 15% on O; and the lowest mode of the waves that double the cell, at q = (0, 1/2, 0), is 22 cm⁻¹, moving the atoms mostly along c, with 49% of its kinetic energy on Te, 30% on Zn and 21% on O. Under 40 cm⁻¹ the fit can be off by tens of cm⁻¹, and can hide a weak instability. A mode can be low because its atoms are heavy, so these shares needn't show which atom is held most loosely.", "At 600 K its phonons are strongly damped. Heat then also shifts their frequencies, which is left out, and can change the value by a third or more.", "A separate calculation of its harmonic spectrum, by frozen waves, found no imaginary mode at its own wavevectors.", "The remaining notes are on the crystal's structure and ground state.", "Learned potentials relaxed some other structures of this formula and put them higher, and DFT didn't calculate them, so one may still be lower."]}, "run_times": {"this_property": ["Drawing of randomly displaced supercells: 2 s on 4 vCPUs (AMD EPYC).", "r²SCAN single point, 40 runs: from 12 s (120 atoms, 2 k-points) to 86 s (200 atoms, 6 k-points) on 16 vCPUs (AMD EPYC), summing to 18 min.", "r²SCAN DFPT permittivity and Born charges with their ground state (40 atoms, 18 k-points, further k-points of its own for the field's response): 54 s on 16 vCPUs (AMD EPYC).", "phono3py and FourPhonon, phonon Boltzmann transport with three-phonon scattering and randomly sampled four-phonon processes, after a fit of force constants to given forces (40 atoms, 105 three-phonon q-points): 5.7 min on 16 vCPUs (AMD EPYC).", "Together these used 6.6 vCPU-hours."]}}